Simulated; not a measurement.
{"formula": "Hf3RhZn2", "space_group": "P4/mmm", "property": "Bader charges", "method": {"name": "r²SCAN, with Bader's analysis of the density", "program": "our DFT code", "known_error": "In our tests on over 100 crystals, our DFT code's and VASP's mean charges of an element differed by 0.01 e in the median, and by about 0.3 e at most, in perchlorates, where our DFT code's match a calculation with all the electrons."}, "notes": ["Sites are numbered by element in the order of the structure's list, and are given only where an element's atoms differ by 0.05 e or more.", "A Bader charge is not an oxidation state: in a salt it's usually smaller, and in an alloy it also counts how the atoms share the space.", "Our own script averages the atoms' charges, and gives any maximum of the density on a bond between two like atoms of a non-metal or metalloid to those atoms.", "Electrons between the atoms, as in an electride, count as an atom's unless the density has a maximum there.", "The values leave out spin–orbit coupling."], "structure": {"cell": {"a": 3.309, "c": 9.591}, "sites": [["Hf", "1a", 0, 0, 0], ["Hf", "2g", 0, 0, 0.3373], ["Rh", "1d", 0.5, 0.5, 0.5], ["Zn", "2h", 0.5, 0.5, 0.1681]], "relaxed_in": "r²SCAN", "starting_structure": "a calculated one from the Alexandria database"}, "values": {"mean_charges_e": {"Hf": 1.28, "Rh": -1.75, "Zn": -1.05}, "charges_of_unlike_sites_e": {"Hf1": 1.08, "Hf2": 1.38}, "mean_basin_volumes_Å3": {"Hf": 15.4, "Rh": 21.9, "Zn": 18.5}}, "ground_state": {"method": "r²SCAN", "program": "our DFT code", "energy_above_hull_meV_per_atom": 31, "magnetic_order": "none"}, "run_times": {"this_property": ["Our DFT code, r²SCAN single point with Bader charges (6 atoms, 864 k-points): 23 s on 4 vCPUs (AMD EPYC)."]}}